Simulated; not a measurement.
{"formula": "LaIrSn3", "space_group": "Pmn2_1", "property": "electric field gradients and quadrupole couplings", "method": {"name": "r²SCAN", "program": "dft", "known_error": "These runs use's own PAW data, which differ from the ground state's."}, "notes": ["The gradients are for atoms at rest. Vzz is the tensor's principal value of largest size. A coupling is the size of eQVzz/h, for the isotope's tabulated quadrupole moment Q (Stone, IAEA, INDC(NDS)-0833, 2021). A site's number counts its element's sites in the structure's order.", "Spin–orbit coupling is left out, which can move the gradients at and beside Ir and Sn. In our tests it moved some heavy elements' by next to nothing, and Bi's in Bi₂Se₃ by over half."], "caution": "Some of these results are doubtful; see the notes after them.", "values": {"sites": {"La": {"Vzz_1e21_V_per_m2": -12.2, "asymmetry": 0.17, "isotope": "139La", "quadrupole_coupling_size_MHz": 60.9, "highest_NQR_line_MHz": 13.0}, "Ir": {"Vzz_1e21_V_per_m2": -7.8, "asymmetry": 0.78, "Vzz_axis": "at 17° to its shortest bond (to Sn)", "isotope": "191Ir", "quadrupole_coupling_size_MHz": 154, "highest_NQR_line_MHz": 84.4}, "Sn1": {"Vzz_1e21_V_per_m2": -23.8, "asymmetry": 0.43}, "Sn2": {"Vzz_1e21_V_per_m2": 30.1, "asymmetry": 0.89}}}, "structure": {"cell": {"a": 6.749, "b": 6.096, "c": 6.249}, "sites": [["La", "2a", 0, 0.1354, 0], ["Ir", "2a", 0, 0.6055, 0.2375], ["Sn", "2a", 0, 0.8946, 0.5386], ["Sn", "4b", 0.2408, 0.3353, 0.4376]], "relaxed_in": "r²SCAN", "starting_structure": "a calculated one from the Alexandria database"}, "ground_state": {"method": "r²SCAN", "program": "dft", "energy_above_hull_meV_per_atom": 31, "magnetic_order": "none"}, "notes_on_the_results": {"notes": ["By Löwdin's projections in the DFT code, Ir's d orbitals hold 8.20 electrons, and dxy + dx²−y² − (dxz + dyz)/2 − dz² is −0.12, with z along the axis of Vzz. These counts move charge from anions to cations, so they compare only between sites with like neighbours, and to about 0.03 electron. A positive imbalance makes Vzz more positive, but uneven p orbitals, which aren't counted, often outweigh it.", "The gradient at Ir is less sure than the known error says.", "At La, Sn1 and Sn2, a coarser mesh of k-points may change the gradient by up to a quarter, or by 0.04 × 10²¹ V/m² where it is small.", "Where the asymmetry is near 1, Vzz's sign and axis say little."]}, "run_times": {"this_property": ["r²SCAN single point with electric field gradients (10 atoms, 1,540 k-points): 61 s on 16 vCPUs (Intel Xeon).", "r²SCAN single point with electric field gradients on a coarser k-mesh as a check (10 atoms, 720 k-points): 4.4 min on 4 vCPUs (Intel Xeon).", "r²SCAN single point (10 atoms, 320 k-points): 48 s on 4 vCPUs (AMD EPYC).", "Together these used 37 vCPU-minutes."]}}